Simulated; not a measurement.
{"formula": "Sc6TeO12", "space_group": "R-3", "property": "point defect", "of": {"defect": "interstitial Te"}, "method": {"name": "r²SCAN supercell at one k-point, searched from several starting structures in PBEsol, corrected for its size, and set against HSE06's band edges", "program": "VASP 6.6.1, with our DFT code for the band edges and the permittivity, and pydefect 0.10.1 for the correction"}, "notes": ["Charges from +6 to +2 were calculated, in a supercell of 114 atoms whose images lie 11.1 Å apart. There, at one mean-value k-point, away from Γ, VASP relaxed 19 defect structures with PBEsol, and then, with r²SCAN, the best at each charge that the defect held. A relaxation stops, often at its first step in the second functional, once it is predicted to gain under 4 meV more in the first or 8 meV in the second, and that gain is counted. One that runs out of steps may have up to 50 meV left. The size correction (after Kumagai and Oba) uses a static permittivity of 17.1 to 18.2 by axis.", "The remaining notes are on the crystal's structure and ground state.", "The gap in r²SCAN is typically 20 to 30% too narrow, by our tests."], "caution": "Some of these results are doubtful; see the notes after them.", "values": {"host_band_gap_eV": 5.4, "stable_charges": [6, 4, 2], "further_charges_may_be_stable": true, "transition_levels": [{"charges": "+6/+4", "above_valence_band_eV": 2.02, "below_conduction_band_eV": 3.39}, {"charges": "+4/+2", "above_valence_band_eV": 2.48, "below_conduction_band_eV": 2.92}], "formation_energy_with_fermi_level_at_valence_band_top_eV": {"+6": -7.7, "+5": -5.05, "+4": -3.66, "+3": -0.81, "+2": 1.3}, "formation_energy_with_fermi_level_in_mid_gap_eV": 6.7, "growth_for_these_energies": {"favours_the_defect": "most", "chemical_potentials_from_elements_at_0_K_eV": {"Te": 0.0}, "in_equilibrium_with": ["elemental Te"]}, "opposite_growth": {"chemical_potentials_from_elements_at_0_K_eV": {"Te": -2.11}, "in_equilibrium_with": ["O₂ gas at 1000 K and 1 bar", "solid Sc₂O₃ from the Materials Project"], "adds_to_formation_energy_eV": 2.11}, "capture_of_a_carrier": {"charge_before": 3, "captures": "hole", "zero_phonon_line_eV": 2.85, "relaxation_energy_eV": 1.94, "mean_phonon_energy_meV": null, "huang_rhys_factor": null, "classical_barrier_to_nonradiative_capture_eV": null, "emission_peak_if_radiative_eV": 0.91, "emission_width_at_300_K_eV": 0.8}}, "structure": {"cell": {"a": 9.253, "c": 8.734}, "sites": [["Sc", "18f", 0.0342, 0.2491, 0.64], ["Te", "3a", 0, 0, 0], ["O", "18f", 0.0252, 0.2182, 0.3959], ["O", "18f", 0.0286, 0.1881, 0.8821]], "relaxed_in": "r²SCAN", "starting_structure": "a calculated one from the Materials Cloud three-dimensional crystals database, as copied in the data set Massive Atomic Diversity"}, "ground_state": {"method": "r²SCAN", "program": "our DFT code", "energy_above_hull_meV_per_atom": 0, "magnetic_order": "none"}, "notes_on_the_results": {"notes": ["Aligned by the mean electrostatic potential, HSE06's valence-band top lies 0.71 eV below r²SCAN's, and its conduction-band bottom 0.44 eV above r²SCAN's, whose gap is 4.26 eV with the supercell's settings. These values leave out spin–orbit coupling, which hardly changes the ground state's gap. Unless it is said below, a deep level stays put while those edges move, so its depth changes by that edge's shift.", "The level (+6/+4) takes more than one electron at once (negative U), and there the charge +5 lies 0.64 eV higher. The level (+4/+2) takes more than one electron at once (negative U), and there the charge +3 lies 0.37 eV higher. It isn't known whether the defect can turn negative.", "At a charge of +4, it has 6 O at 1.97 to 2.21 Å. At a charge of +2, it has 3 O at 1.97 to 2.08 Å, and one Sc atom has moved 1.6 Å away from it. At a charge of +6, it has 6 O at 1.90 Å.", "At a charge of +3 the defect can capture a hole from the valence-band top, which frees 2.85 eV. The atoms then rearrange, by 76.3 amu^½ Å in mass-weighted distance, and give 1.94 eV to phonons, so the emission peaks at 0.91 eV. Of that relaxation, 0.12 eV is the correction for the cell's size, mostly for the ions' polarisation beyond it. The motion and its forces are only those within the cell. An atom moves by 1.5 Å or more, so that distance is too long if a like site lies nearer. By the forces that set off that motion, the phonons' mean energy is 34 meV, and so the Huang–Rhys factor is 58. That makes the band 0.60 eV wide at half its height in the cold, and 0.80 eV at 300 K. The two states' parabolas cross 0.11 eV up, which is the classical barrier to capture without light. Any error in HSE06's gap passes into these energies. This capture is at the level (+4/+3), 2.85 eV above the valence-band top and 2.56 eV below the conduction-band bottom. That isn't among the levels above, since the state at a charge of +3 misses being stable by 0.37 eV where it comes nearest. In that state, with one unpaired electron and 43% of the atoms' spin on one Te, it has 3 O at 1.93 to 2.03 Å, and one Sc atom has moved 1.9 Å away from it. One pair of parabolas doesn't describe so long a move, so the phonons' energy, the Huang–Rhys factor and the barrier can't be trusted. The hole is taken from its band's edge, though by this method it first traps itself in this crystal, by 0.67 eV, which would lower the zero-phonon line by as much. In our tests in GaN, this method's emission peaks were 0.15 to 0.9 eV too low.", "At a charge of +6 the correction for the cell's size is 5.0 eV. It takes the charge as a point, and hasn't been tested here at so high a charge, so what rests on that state is less sure than usual.", "These further numbers aren't settled. With a calculated band mass of 1.8 free-electron masses, a hydrogen-like model would bind the electron at a charge of +1 by roughly 0.31 eV, though it doesn't hold for so tight an orbit.", "Whether a charge more negative than +2 is stable isn't known, since that turns on an energy that this method can't give.", "These numbers aren't settled, and are only for information. With the Fermi level at the valence-band top, the formation energy came out at 6.45 eV or less at a charge of +1 and 11.78 eV or less at 0. A bound isn't a run's energy, but that of the next charge with a weakly bound carrier added.", "O₂ is taken as no richer than at 1000 K and 1 bar, and all else is at 0 K. With the Fermi level less than 1.28 eV above the valence-band top its energy is below zero, so it would form until it had pushed the Fermi level back.", "The size correction reaches 5.0 eV, so the energy at a charge of +6, +5 and +4 is less sure. Each charge's spin was chosen at a k-point that splits degenerate levels, and in PBEsol unless another came close there, so a higher one may be the true one. Only its likeliest places were calculated, so a lower one may have been missed. Only the nearest neighbours are listed, so longer bonds may be left out. HSE06 often makes so wide a gap too narrow, by a few tenths of an eV or, in the widest, by over 2 eV, so levels may lie further from one edge or both than is given, and one just inside the true gap may be missed. The edges' error also passes into the formation energies of charged states, and of those with a shallow or localised carrier."], "on_the_method": {"known_error": "This sort of defect wasn't checked systematically, but donors' levels deeper than 0.1 eV were 0.4 eV from measured ones on average, and anion vacancies' 0.6 eV; formation energies were 0.5 eV off for Schottky and Frenkel pairs, nearly all in halides, and a like calculation of neutral oxygen vacancies was 0.8 eV off."}}, "run_times": {"this_property": ["Our DFT code, HSE06 single point with band energies (19 atoms, 3×3×3 k-mesh, bands at 5 k-points): 76 s on 16 vCPUs (AMD EPYC).", "Our DFT code, r²SCAN single point with band energies (19 atoms, 100 k-points, bands at 4 k-points): 11 s on 4 vCPUs (AMD EPYC).", "Our DFT code, r²SCAN DFPT Γ-point phonons, permittivity and Born charges with their ground state (19 atoms, 54 k-points, further k-points of its own for the field's response): 33 s on 16 vCPUs (AMD EPYC).", "pydefect, finite-size charge corrections, 26 runs: 2 to 4 s each on 4 vCPUs, summing to 58 s.", "Its runs, timed or not, include those on the perfect crystal, and any on an element, but not those behind its hull of competing phases."]}}